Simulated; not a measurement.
{"formula": "La5Si2P2", "space_group": "Cmce", "property": "surface energy and work function", "of": {"face": "(1 1 0)", "termination": "half a plane of La, with La at 0.23 Å and Si at 0.78 Å beneath it as cut"}, "method": {"name": "r²SCAN+rVV10 on a slab", "program": "dft", "known_error": "In our r²SCAN tests on four faces of Fe and Ni, work functions were 0.25 to 1.0 eV too low, and Fe's mean surface energy matched measurement; other magnets' are untested."}, "notes": ["The slab was started in the crystal's magnetic order, and no other was tried at the face.", "The surface stress is rough: in our test on one face of a metal, it went from 0.8 to 1.9 N/m with the mesh and the thickness.", "The cut leaves half of one plane on each side, and a face that ends in a whole plane can have very different values.", "The cut breaks 11.7 La–La (3.49 to 3.90 Å), 10.2 La–P (3.02 to 3.12 Å), 8.8 La–Si (3.17 to 3.25 Å) and 1.5 Si–Si (2.50 Å) bonds per nm², for the two new faces together.", "The slab is bare and stoichiometric. A learned potential (PET-OMat) chose its cut and starting positions, from which r²SCAN+rVV10 relaxed it. A reconstruction may have been missed, and no other thickness was tried."], "caution": "The crystal's structure or ground state is in some doubt; see the notes after the results.", "values": {"surface_energy_J_per_m2": 1.16, "work_function_eV": 2.73, "tensile_surface_stress_averaged_over_directions_N_per_m": 1.9, "outer_atoms_move_out_from_slab_middle_A": {"La": 0.01}}, "structure": {"cell": {"a": 15.098, "b": 7.925, "c": 8.039}, "sites": [["La", "4a", 0, 0, 0], ["La", "16g", 0.1428, 0.1762, 0.3305], ["Si", "8f", 0, 0.1107, 0.6109], ["P", "8d", 0.2, 0, 0]], "relaxed_in": "r²SCAN+rVV10", "starting_structure": "a calculated one from the Alexandria database", "slab": {"atoms": 72, "thickness_A": 14.0, "surface_cell": {"a": 8.53, "b": 16.08, "gamma": 90.0}}}, "ground_state": {"method": "r²SCAN+rVV10", "program": "dft", "energy_above_hull_meV_per_atom": 14, "magnetic_order": "ferromagnetic", "kind_of_order_is_decided_in_this_method": false}, "notes_on_the_results": {"notes": ["Relaxing forms new La–P bonds of 3.13 Å in place of severed ones.", "Another cut of this face gives 1.18 J/m², as the mean of its two sides.", "The remaining notes are on the crystal's structure and ground state.", "The magnetic order is undecided, since the lowest states are too close to rank with confidence. DFT often gives a metal weak moments that the real one lacks, so this one's may not be real."]}, "run_times": {"this_property": ["The learned potential PET-OMat, first guess at the structure, which DFT may not use (18 atoms): 9 s on 4 vCPUs (Intel Xeon).", "The learned potential PET-OMat, screening and relaxations of candidate slabs, 3 runs (at most 96 atoms): from 56 s (1 face) to 4.1 min (13 faces) on 16 vCPUs (AMD EPYC), summing to 6.8 min.", "r²SCAN+rVV10 relaxation in a fixed cell, 6 runs (spin-polarised, cell with vacuum): from 2.3 min (36 atoms, 25 k-points, 4 steps) to 38 min (72 atoms, 15 k-points, 7 steps) on 16 vCPUs (Intel Xeon), summing to 70 min.", "r²SCAN+rVV10 single point, 9 runs: from 47 s (18 atoms, 441 k-points) to 19 min (72 atoms, 28 k-points, spin-polarised, cell with vacuum) on 16 vCPUs (Intel Xeon), summing to 58 min.", "Together these used 36 vCPU-hours.", "These runs were for 4 cuts of its faces together."]}}